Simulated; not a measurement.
{"formula": "VNiAl", "space_group": "Cmcm", "property": "Bader charges", "method": {"name": "r²SCAN, with Bader's analysis of the density", "program": "our DFT code", "known_error": "In our tests on over 100 crystals, our DFT code's and VASP's mean charges of an element differed by 0.01 e in the median, and by about 0.3 e at most, in perchlorates, where our DFT code's match a calculation with all the electrons."}, "notes": ["A Bader charge is not an oxidation state: in a salt it's usually smaller, and in an alloy it also counts how the atoms share the space.", "Our own script averages the atoms' charges, and gives any maximum of the density on a bond between two like atoms of a non-metal or metalloid to those atoms.", "Electrons between the atoms, as in an electride, count as an atom's unless the density has a maximum there.", "The remaining notes are on the crystal's structure and ground state.", "r²SCAN can give a metal moments that are too large, or that the real one lacks, and can choose the wrong order."], "structure": {"cell": {"a": 3.05, "b": 12.519, "c": 3.914}, "sites": [["V", "4c", 0, 0.2459, 0.25], ["Ni", "4c", 0, 0.5808, 0.25], ["Al", "4c", 0, 0.921, 0.25]], "relaxed_in": "r²SCAN", "starting_structure": "a calculated one from the Alexandria database"}, "values": {"mean_charges_e": {"V": 0.46, "Ni": -1.8, "Al": 1.34}, "mean_basin_volumes_Å3": {"V": 11.6, "Ni": 17.8, "Al": 7.9}}, "ground_state": {"method": "r²SCAN", "program": "our DFT code", "energy_above_hull_meV_per_atom": 29, "magnetic_order": "antiferromagnetic"}, "run_times": {"this_property": ["Our DFT code, r²SCAN single point with Bader charges (6 atoms, 1,120 k-points, spin-polarised): 3.5 min on 4 vCPUs (AMD EPYC)."]}}